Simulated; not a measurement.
{"formula": "Sr2SiO3Cl2", "space_group": "I4/m", "property": "electronic permittivity and Born charges", "method": {"name": "HSE06 perturbation theory, with the ions held, on the structure from r²SCAN", "program": "dft", "known_error": "In our tests of HSE06 on 19 crystals without moments, the electronic permittivity was typically 2% from the measured one, and at worst 35% too low."}, "notes": ["The indices and the reflectance, at normal incidence, hold well below the gap and above the vibrations, and the polarisability is by Clausius and Mossotti's relation. A single permittivity is a mean over directions, and the single index and the reflectance follow from the mean electronic permittivity. The principal indices are listed lowest first, and the birefringence is their spread.", "Tensors have x along a and y in the plane of a and b, and a Born tensor is that of the atom at its site's listed position, with a row for each direction of the field. An element's sites are numbered in the structure's order.", "The structure's stability wasn't tested in HSE06.", "The remaining notes are on the crystal's structure and ground state.", "The gap in r²SCAN is typically 20 to 30% too narrow, by our tests."], "values": {"electronic_permittivity": 2.8, "refractive_index": 1.67, "principal_refractive_indices": [1.658, 1.682, 1.682], "birefringence": 0.024, "reflectance_below_the_gap": 0.064, "electronic_polarisability_Å3_per_formula_unit": 13.4, "electronic_permittivity_tensor": [[2.83, 0, 0], [0, 2.83, 0], [0, 0, 2.75]], "born_charges_e": [{"site": "Sr", "mean": 2.5, "tensor": [[2.61, 0.12, -0.01], [0.11, 2.58, -0.1], [-0.02, -0.14, 2.31]]}, {"site": "Si", "mean": 3.21, "tensor": [[2.99, 0.04, 0], [0.1, 3.31, 0], [0, 0, 3.33]]}, {"site": "O1", "mean": -1.95, "tensor": [[-1.34, -0.44, 0], [-0.48, -2.91, 0], [0, 0, -1.59]]}, {"site": "O2", "mean": -1.92, "tensor": [[-1.81, 0.18, 0.14], [0.17, -1.85, -0.36], [0.13, -0.31, -2.11]]}, {"site": "Cl1", "mean": -1.21, "tensor": [[-1.48, 0, 0], [0, -1.48, 0], [0, 0, -0.67]]}, {"site": "Cl2", "mean": -1.18, "tensor": [[-1.39, 0.01, 0], [-0.01, -1.39, 0], [0, 0, -0.75]]}, {"site": "Cl3", "mean": -1.23, "tensor": [[-1.29, -0.02, 0], [0, -0.98, 0], [0, 0, -1.43]]}]}, "structure": {"cell": {"a": 11.207, "c": 9.528}, "sites": [["Sr", "16i", 0.0823, 0.2512, 0.2304], ["Si", "8h", 0.3179, 0.4044, 0], ["O", "8h", 0.3366, 0.5508, 0], ["O", "16i", 0.1281, 0.7549, 0.3538], ["Cl", "4d", 0, 0.5, 0.25], ["Cl", "4e", 0, 0, 0.2029], ["Cl", "8h", 0.1, 0.7453, 0]], "relaxed_in": "r²SCAN", "starting_structure": "a calculated one from the Materials Project"}, "ground_state": {"method": "r²SCAN", "program": "dft", "energy_above_hull_meV_per_atom": 0, "magnetic_order": "none"}, "run_times": {"this_property": ["HSE06 single point (32 atoms, 4 k-points): 22 s on 16 vCPUs (Intel Xeon).", "HSE06 DFPT permittivity and Born charges with their ground state (32 atoms, 4 k-points, further k-points of its own for the field's response): 1.8 min on 16 vCPUs (Intel Xeon).", "Together these used 34 vCPU-minutes."]}}